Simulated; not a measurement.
{"formula": "AlVO4", "space_group": "I-4", "property": "point defect", "of": {"defect": "O vacancy"}, "method": {"name": "r²SCAN supercell at one k-point, searched from several starting structures in PBEsol, corrected for its size, and set against HSE06's band edges", "program": "VASP 6.6.1, with our DFT code for the band edges and the permittivity, and pydefect 0.10.1 for the correction", "known_error": "Seven anion vacancies' levels were 0.6 eV from measured ones on average; formation energies were 0.5 eV off for Schottky and Frenkel pairs, nearly all in halides, and a like calculation of neutral oxygen vacancies was 0.8 eV off."}, "notes": ["Charges from +2 to −2 were calculated, in a supercell of 48 atoms whose images lie 11.1 Å apart. There, at one mean-value k-point, away from Γ, VASP relaxed twelve defect structures with PBEsol, and then, with r²SCAN, the best at each charge that the defect held. A relaxation stops, often at its first step in the second functional, once it is predicted to gain under 4 meV more in the first or 8 meV in the second, and that gain is counted. One that runs out of steps may have up to 50 meV left. The size correction (after Kumagai and Oba) uses a static permittivity of 4.4 to 4.5 by axis.", "O₂ is taken as no richer than at 1000 K and 1 bar, and all else is at 0 K.", "The remaining notes are on the crystal's structure and ground state.", "In our tests on thirteen oxides of pentavalent V, the gap in r²SCAN was from 13% narrower than the measured one to 30% wider, and more often wider."], "caution": "Some of these results are doubtful; see the notes after them.", "structure": {"cell": {"a": 5.547, "c": 7.937}, "sites": [["Al", "2a", 0, 0, 0], ["V", "2c", 0, 0.5, 0.25], ["O", "8g", 0.0438, 0.2536, 0.1267]], "relaxed_in": "r²SCAN", "starting_structure": "a calculated one from the Open Quantum Materials Database"}, "values": {"host_band_gap_eV": 5.02, "stable_charges": [2, 1, 0], "further_charges_may_be_stable": true, "transition_levels": [{"charges": "+2/+1", "above_valence_band_eV": 0.31, "below_conduction_band_eV": 4.71}, {"charges": "+1/0", "above_valence_band_eV": 2.81, "below_conduction_band_eV": 2.2}], "formation_energy_with_fermi_level_at_valence_band_top_eV": {"+2": 0.94, "+1": 1.25, "0": 4.06, "-1": 9.26}, "formation_energy_with_fermi_level_in_mid_gap_eV": 3.76, "growth_for_these_energies": {"favours_the_defect": "most", "chemical_potentials_from_elements_at_0_K_eV": {"O": -1.4}, "in_equilibrium_with": ["the phases into which the crystal would decompose, in its place", "solid V₂O₅ from our own calculations", "solid V₆O₁₃ from the Materials Project"]}, "opposite_growth": {"chemical_potentials_from_elements_at_0_K_eV": {"O": -1.1}, "in_equilibrium_with": ["the phases into which the crystal would decompose, in its place", "O₂ gas at 1000 K and 1 bar"], "adds_to_formation_energy_eV": 0.3}, "unpaired_electrons": {"+2": 0, "+1": 1, "0": 0}, "capture_of_a_carrier": {"charge_before": 0, "captures": "hole", "zero_phonon_line_eV": 2.81, "relaxation_energy_eV": 1.67, "mean_phonon_energy_meV": 55, "huang_rhys_factor": null, "classical_barrier_to_nonradiative_capture_eV": 0.2, "emission_peak_if_radiative_eV": 1.15, "emission_width_at_300_K_eV": 0.81}}, "ground_state": {"method": "r²SCAN", "program": "our DFT code", "energy_above_hull_meV_per_atom": 40, "magnetic_order": "none"}, "notes_on_the_results": {"notes": ["Aligned by the mean electrostatic potential, HSE06's valence-band top lies 0.74 eV below r²SCAN's, and its conduction-band bottom 0.50 eV above r²SCAN's, whose gap is 3.78 eV with the supercell's settings. Unless it is said below, a deep level stays put while those edges move, so its depth changes by that edge's shift.", "No negative state was found to be stable in the gap (though the crossing (0/−1) lies only 0.19 eV inside the conduction band).", "At a charge of +2, its nearest V (at first 1.70 Å away) moves about 0.05 Å outwards, and its nearest Al (at first 1.75 Å away) moves about 0.8 Å outwards. At a charge of +1, with one unpaired electron and 86% of the atoms' spin on one V, its nearest V (at first 1.70 Å away) moves about 0.15 Å outwards, and its nearest Al (at first 1.75 Å away) moves about 0.6 Å outwards. At a charge of 0, its nearest V (at first 1.70 Å away) moves about 0.15 Å inwards, and its nearest Al (at first 1.75 Å away) moves about 0.3 Å inwards.", "These energies put the crystal 6 meV per atom above its competing phases of other formulas, which is within the functional's error, so it is taken as level with them, which narrows the chemical potentials' range or fixes them.", "At a charge of 0 the defect can capture a hole from the valence-band top, which frees 2.81 eV. The atoms then move, by 6.8 amu^½ Å in mass-weighted distance, and give 1.67 eV to phonons, so the emission peaks at 1.15 eV. Of that relaxation, 0.38 eV is the correction for the cell's size, mostly for the ions' polarisation beyond it. The motion and its forces are only those within the cell. By the forces that set off that motion, the phonons' mean energy is 55 meV, and so the Huang–Rhys factor is 30. That makes the band 0.72 eV wide at half its height in the cold, and 0.81 eV at 300 K. The two states' parabolas cross 0.20 eV up, which is the classical barrier to capture without light. Any error in HSE06's gap passes into these energies. Stiff modes rule the phonons' mean energy, and far softer ones the atoms' motion, so that Huang–Rhys factor can't be trusted. The hole is taken from its band's edge, though by this method it first traps itself in this crystal, by 0.49 eV, which would lower the zero-phonon line by as much. In our tests in GaN, this method's emission peaks were 0.15 to 0.9 eV too low.", "At a charge of +2, the V that has lost its O may regain a fourth bond by sharing an anion from nearby. Two thirds of such vacancies relaxed to that form in our runs, but no starting structure had it, and this one may have missed it. Of eight that missed it and were repeated in a larger supercell, two reached it there, in zircon-type YVO₄ and ScVO₄, and their energies fell by 1.7 and 1.0 eV. So here the energy at +2 may be too high, and a level too low or missing.", "At a charge of −1, where it isn't stable, the last carriers may be the band's own, which only so small a cell holds near the defect. The size correction reaches 1.7 eV, so the energy at a charge of +2 is less sure. The level (+2/+1) lies inside r²SCAN's own valence band, and would leave the gap if it moved with that edge to HSE06's. By this method, the last hole at a charge of +2 is bound hardly more deeply, if at all, than one that traps itself in the perfect crystal, which gains 0.49 eV with its self-interaction avoided. So it may belong or pass to the host, and that charge may not be stable. In such a compound of V, HSE06's gap may be too wide as well as too narrow, and the levels' depths err with it. The edges' error also passes into the formation energies of charged states, and of those with a shallow or localised carrier.", "The remaining notes are on the crystal's structure and ground state.", "The crystal's relaxation moved far from the starting structure.", "The crystal lies 40 meV per atom above another structure of this formula, one from the Materials Project in space group P-1."]}, "run_times": {"this_property": ["Our DFT code, r²SCAN single point (6 atoms, 4×4×4 k-mesh): 5 s on 4 vCPUs (AMD EPYC).", "Our DFT code, HSE06 single point with band energies (6 atoms, 4×4×4 k-mesh, bands at 1 k-point): 13 s on 16 vCPUs (AMD EPYC).", "Our DFT code, r²SCAN single point with band energies (6 atoms, 6×6×6 k-mesh, bands at 4 k-points): 6 s on 4 vCPUs (AMD EPYC).", "Our DFT code, r²SCAN DFPT Γ-point phonons, permittivity and Born charges with their ground state (6 atoms, 4×4×4 k-mesh, further k-points of its own for the field's response): 20 s on 4 vCPUs (AMD EPYC).", "pydefect, finite-size charge corrections, 14 runs: 2 to 3 s each on 4 vCPUs (AMD EPYC), summing to 32 s.", "Its runs, timed or not, include those on the perfect crystal, and any on an element, but not those behind its hull of competing phases."]}}